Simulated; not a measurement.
{"step": "ring-C5* → CCCCC*", "abbreviations": {"ring-C5": "a ring of bare carbon atoms, C5"}, "face": "Mo(110)", "about": "Part of a survey of atoms and small clusters of C, B, Si and P, some with N or O, which a precursor or co-reactant might leave in the thermal atomic layer deposition of Mo on itself. The slab was cut from the crystal at rev-vdW-DF2's lattice (a = 3.149 Å), and is 6.7 Å thick, with its lowest 50% of atoms held. In rev-vdW-DF2's tests of this slab with Cl, CO and an adatom, a finer k-mesh than the energies' moved an energy of adsorption by up to 0.03 eV (1.5%), a wider cell (where the site was the same) by 0.02 eV (0.8%), and more held layers by 0.02 eV (0.9%), where the percentages are of those energies' mean size. ", "method": "Plane-wave PAW DFT in our DFT code. rev-vdW-DF2 made the structures and vibrations, from starts that learned potentials proposed, and r²SCAN+rVV10, optB88-vdW and RPBE are single points on those structures. optB88-vdW is close kin to rev-vdW-DF2, so their agreement shows little, and RPBE has no dispersion, so it binds large fragments too weakly. A star marks what is adsorbed. Each fragment is alone in its cell on a clean face, where a film that grows is crowded and rough. Energies are electronic, with no zero-point energy unless they say so. The slab is Mo64, with its lowest 32 atoms held, in a cell of 1.12 nm² by 22.5 Å, with a dipole correction. Its k-mesh is 2×2 shifted for structures and 3×3 for energies, which are extrapolated from a Gaussian smearing of 0.2 eV. Each energy had a search for lower electronic states. rev-vdW-DF2's also tested for a magnet, and the other methods have spin only where it found one. Wavenumbers are with the slab held still, so by the reduced mass the stretch of a bond to one of its atoms is too low, by up to about half where that atom is much the lighter. Reactants and products are each at their lowest found, and apart, from runs that aren't among those timed here. Atoms count as bonded within 1.22 times the sum of their covalent radii plus 0.1 Å, and hollows of different stacking aren't told apart.", "search": "The learned potential PET-MAD began 18 scans and 40 guesses with the bonds half made, and refined the lowest, which it also tried at 24 other places. Another learned potential climbed from 32 copies of the lowest tops. DFT tried 3 of the lowest paths, and a lower one may exist. Moves between sites and conformers are taken to be faster than the step. One calculator jumped between all these structures, which is the likely cause of any warning on its trajectory's energy.", "known_errors": ["Against 15 barriers of small molecules on Ru, Rh, Ir and NiAl, derived from measurements (three are those of functionals that match molecular beams, one of them RPBE), the mean absolute error was 0.41 eV (46% of the mean size) in rev-vdW-DF2, 0.50 (55%) in r²SCAN+rVV10, 0.35 (39%) in optB88-vdW and 0.16 (18%) in RPBE. On average rev-vdW-DF2 put the 7 from the gas 0.56 eV (77%) too low, the 5 splittings on the surface 0.29 eV (31%) too low and the 3 recombinations 0.28 eV (22%) too high. In rev-vdW-DF2, 29 differences between them of over 0.2 eV (0.87 on average) were 58% off, and 86% had the right sign. So rev-vdW-DF2 missed our pass mark (0.2 eV and 25%, with differences under 50% off and 85% right in sign). RPBE met it. Trends between faces are barely tested. No measured case had a halogen, a precursor or a large ligand, or was on Mo or a silicide.", "No measured case had B, Si, P, a bare cluster or a C–C scission, and the error in an energy of formation grows with each atom.", "A random 162 steps were searched again on PET-MAD alone, about three times as hard and from another seed. In rev-vdW-DF2 its top was over 0.1 eV lower (about 14% of a typical barrier) in 24, and that much higher in 11. Only 10 of the lower ones were converged saddles that lead to the products, and those were at most 0.5 eV lower.", "As a test of the program alone, VASP made r²SCAN+rVV10 single points on the same structures for 1099 steps of smaller fragments without spin. Its barriers differed from our DFT code's by a mean 0.004 eV (0.6% of their mean size), and by at most 0.03."], "outcome": "The top is a saddle that was converged on DFT's forces, with a negative curvature along its mode. DFT relaxations from its two sides gave the structures before and after it. Those could stop at 0.05 eV/Å, so either may be a shelf and no true minimum.", "top_above_the_reactants_eV": {"rev-vdW-DF2": 0.36, "r²SCAN+rVV10": 0.36, "optB88-vdW": 0.36, "RPBE": 0.37, "range": "0.01 eV, 3% of their mean size (0.00 eV without RPBE)"}, "reaction_energy_eV": {"rev-vdW-DF2": -1.26, "r²SCAN+rVV10": -1.44, "optB88-vdW": -1.29, "RPBE": -1.28, "range": "0.18 eV, 14% of their mean size (0.18 eV without RPBE)", "signs": "agree"}, "rates": {"about": "By transition-state theory, at kT/h over the highest in free energy of the top and the two sides, with no tunnelling, diffusion or count of equivalent paths. Where two fragments meet, a constant is per site, and is to be multiplied by both coverages. The adsorbate's atoms vibrate harmonically on a rigid slab, with imaginary modes and those under 50 cm⁻¹ raised to that, which understates the entropy of what is loosely bound.", "°C": [200, 300, 400], "forward": {"rev-vdW-DF2_zero_point_change_to_the_top_eV": -0.04, "rev-vdW-DF2_prefactor_over_the_top_at_300_°C_per_s": "9.5e+12", "log10_rate_constant_per_s": {"rev-vdW-DF2": [9.5, 10.2, 10.6], "r²SCAN+rVV10": [9.5, 10.2, 10.6], "optB88-vdW": [9.5, 10.2, 10.6], "RPBE": [9.4, 10.1, 10.6], "range": [0.1, 0.1, 0.0], "range_without_RPBE": [0.0, 0.0, 0.0]}}, "backward": {"rev-vdW-DF2_zero_point_change_to_the_top_eV": -0.02, "rev-vdW-DF2_prefactor_over_the_top_at_300_°C_per_s": "6.7e+12", "log10_rate_constant_per_s": {"rev-vdW-DF2": [-4.3, -1.3, 0.8], "r²SCAN+rVV10": [-6.2, -2.9, -0.5], "optB88-vdW": [-4.5, -1.5, 0.7], "RPBE": [-4.5, -1.5, 0.7], "range": [1.9, 1.6, 1.3], "range_without_RPBE": [1.9, 1.6, 1.3]}}}, "in_rev-vdW-DF2": {"apart": {"ring-C5*": "C to 2 Mo (×2); C to 3 Mo (×3)", "CCCCC*": "C to 3 Mo (×5)"}, "along_the_path": {"before": {"eV_against_the_top_on_the_structures_mesh": -0.32, "parting_C1–C5_Å": 1.52, "bonded": "C to 2 Mo (×2); C to 3 Mo (×3)"}, "top": {"eV_against_the_top_on_the_structures_mesh": 0.0, "parting_C1–C5_Å": 1.94, "bonded": "C to 3 Mo (×5)"}, "after": {"eV_against_the_top_on_the_structures_mesh": -1.27, "parting_C1–C5_Å": 3.09, "bonded": "C to 3 Mo (×5)"}}, "at_the_top": {"bonds_to_the_slab_Å": {"C1–Mo(s)": [2.13, 2.15, 2.64], "C2–Mo(s)": [2.19, 2.26, 2.35], "C3–Mo(s)": [2.2, 2.25, 2.25], "C4–Mo(s)": [2.19, 2.26, 2.35], "C5–Mo(s)": [2.13, 2.15, 2.64]}, "own_bonds_Å": {"C1–C2": 1.44, "C2–C3": 1.47, "C3–C4": 1.47, "C4–C5": 1.44}, "bader_charge_e": -2.57, "bader_charges_e": {"C1": -0.52, "C2": -0.51, "C3": -0.53, "C4": -0.51, "C5": -0.52}, "work_function_eV": {"clean": 4.84, "with_it": 5.09}, "d_band_centre_of_the_bonded_atoms_when_clean_eV": -0.21, "largest_move_of_a_slab_atom_Å": 0.22, "wavenumbers_cm-1": "512i 213 262 348 452 483 511 592 632 681 732 916 950 1071 1082", "structure_Å": "C1 0.00 0.00 1.51; C2 1.02 -1.02 1.50; C3 2.39 -0.50 1.46; C4 2.42 0.97 1.50; C5 1.12 1.59 1.51; Mo(s) -0.47 -2.18 0.10; Mo(s) -1.56 0.38 0.10; Mo(s) 1.23 0.32 -0.22; Mo(s) 2.28 -2.31 0.13; Mo(s) 4.06 0.21 0.13; Mo(s) 3.03 2.76 0.10; Mo(s) 0.25 2.93 0.10"}}, "run_times": ["a search for a fragment's poses with the learned potential PET-MAD (69 atoms): 382 s on 16 vCPUs (Intel Xeon).", "a search for a step's saddles with the learned potential PET-MAD (69 atoms): 212 s on 16 vCPUs (Intel Xeon).", "rev-vdW-DF2 search for a saddle and its ends in our DFT code, with the learned potential PET-MAD choosing the steps, 2 runs (69 atoms): 548 to 1,485 s each on 16 vCPUs (Intel Xeon).", "rev-vdW-DF2 relaxation of a slab in our DFT code (64 atoms): 29 s on 16 vCPUs (AMD EPYC).", "rev-vdW-DF2 single point on a slab in our DFT code, with a search for lower electronic states, 3 runs (64 to 69 atoms): 19 to 285 s each on 16 vCPUs (AMD EPYC).", "r²SCAN+rVV10 single point on a slab in our DFT code, with a search for lower electronic states, 2 runs (64 to 69 atoms): 123 to 227 s each on 16 vCPUs (AMD EPYC, Intel Xeon).", "optB88-vdW single point on a slab in our DFT code, with a search for lower electronic states, 2 runs (64 to 69 atoms): 37 to 68 s each on 16 vCPUs (AMD EPYC, Intel Xeon).", "RPBE single point on a slab in our DFT code, with a search for lower electronic states, 2 runs (64 to 69 atoms): 32 to 149 s each on 16 vCPUs (AMD EPYC, Intel Xeon).", "searches for saddles and their ends with a learned potential, and not DFT (69 atoms): 8 s on one shared H100.", "rev-vdW-DF2 force constants of an adsorbate by finite differences in our DFT code (69 atoms): 688 s on 16 vCPUs (Intel Xeon)."]}